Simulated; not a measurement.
{"material": "amorphous SiO₂/largely crystalline HfO₂ with an oxide layer of Sn, at 10.9×10¹⁴ cations/cm²", "family": "thinner and thicker dipole layers between amorphous silica and largely crystalline hafnia", "design": {"dopant": "Sn", "codopant": null, "share": 50, "cations": 12}, "added_cations_1e14_per_cm2": {"Sn": 10.88}, "method": "Learned potentials made this structure. NEP89 quenched the two films, and PET-MAD relaxed them, and then, with every mass set to 25 u, melted the middle of the stack at 5000 K, held it at 3200 K for 4.5 ps, cooled it to 1400 K in 9 ps and then to 100 K, and relaxed it. r²SCAN at 500 eV (PAW, Γ point, dipole correction) then relaxed it for up to 12 steps, towards 0.12 eV/Å. Atoms tagged 0 stayed where the potentials put them, and those tagged 2 moved as one body. The undoped stacks' and crystalline oxides' values were calculated beforehand in the DFT code, with the same PAW files. A threshold shift is the vacuum step of a blank, which is the same stack with a layer of HfO₂, less this stack's. The blank's layer has as many cations as this one. What HSE06 adds to the blank is taken from a blank with eight. No cell was tested for whether bonds still join the silica to the hafnia.", "check_against_measurements": "At this dose the method failed its check. With La, Al and Y, mean shifts from the blank were 0.37 V off, where predicting no shift gives 0.29, though the three came out in the measured order. From the stack with no layer, which wasn't the check's zero, they were 0.20 V off. The measured values were interpolated or scaled from other doses, and the other elements and quantities are unchecked at this one. No measured shift was compared for Sn.", "limits": "There is no silicon channel, gate metal or fixed charge, and the layer was put at the interface by hand. The potentials have no explicit long-range electrostatics. PET-MAD's energies favour large dipoles more than r²SCAN's do, so it probably exaggerates differences between layers. The slab's free faces can set its gap. The melt's height is fixed by an assumed volume for each oxide, which the added thickness mostly repeats.", "note": "This is one small glass. Its step scatters from glass to glass by 0.6 to 1.2 V, depending on the layer, so only the mean of many is a prediction. A state's shares are as the DFT code divides it among the atoms, and another division would give other shares.", "zero_of_the_shifts": "The blank only adds HfO₂ to HfO₂, which should shift nothing, yet its vacuum step lies 0.41 ± 0.05 V from that of the stack with no layer, for an unknown cause. So the zero of these shifts is unsure by about that much, and those from the blank were mostly more negative than the measured ones.", "threshold_shift_of_all_cells_V": {"mean": 0.073, "standard_error": 0.07, "cells": 122, "mean_from_the_stack_with_no_layer": 0.473}, "r2SCAN": {"vacuum_step_hafnia_less_silica_eV": -2.083, "slab_gap_eV": 2.676, "highest_filled_state_shares": {"O": 0.95, "Si": 0.01, "Hf": 0.01, "Sn": 0.03}, "lowest_empty_state_shares": {"O": 0.6, "Si": 0.01, "Hf": 0.04, "Sn": 0.35}, "threshold_shift_V": 0.726, "largest_force_left_eV_per_angstrom": 0.056, "dopants": {"Sn": {"effective_coordination_number": 5.22, "oxygen_bond_angstrom": 2.04, "share_of_its_oxygens_on_Si": 0.19, "share_of_its_oxygens_on_Hf": 0.7}}, "Si_O_Si_bridges": 44, "oxygens_on_one_Si": 8, "O_O_bonds": 0}, "structure_from_the_learned_potentials": {"cell_angstrom": [10.5, 10.5, 31.0], "elements": "O Si O Si O O O Si Si Si Si O O O O O O O Si O O O O O O O O Si Si O O O Si Si Si Si O O O O O Si O Si Si O O Si O O O Si Si Si O O Si O O O O O O O O O O Si Si O O Si O O O O Hf O Hf O Hf O O O O O O O Hf O O O O Hf O Hf Hf Hf Hf Hf O O O O O O O O Hf Hf O O O O O O O O Hf Hf O O Hf O Hf O O Hf O Hf O Hf O O Hf O Hf O Hf Hf O Hf O O Sn O O O Sn O O O O O Sn O O Sn Sn Sn O O Sn O O Sn O Sn O Sn O O O O O O O O Sn Sn", "tags": "111000110111011110001100110111010010110011110001111000000001000001000001122112111111121221121221221122221211112111222112122222222112112122121122111111111111111111111111111111111111", "positions_angstrom": [[7.95, 8.717, 17.607], [0.154, 2.752, 12.876], [6.111, 2.293, 10.063], [8.991, 2.382, 6.586], [5.299, 9.043, 7.485], [9.316, 6.219, 5.5], [1.527, 2.448, 13.703], [8.453, 1.138, 12.01], [4.609, 7.704, 8.068], [0.504, 4.964, 10.625], [4.994, 2.434, 11.272], [3.449, 6.777, 14.775], [9.418, 9.768, 7.847], [3.219, 9.934, 13.186], [7.005, 5.455, 9.945], [0.731, 6.37, 11.434], [3.891, 5.546, 9.903], [3.86, 3.095, 8.373], [1.38, 1.75, 6.945], [6.755, 5.609, 5.492], [10.496, 4.048, 19.599], [4.832, 7.872, 9.634], [10.026, 8.776, 5.499], [5.055, 3.831, 6.233], [5.33, 3.981, 11.661], [8.456, 1.264, 10.376], [8.08, 2.36, 7.94], [4.208, 6.924, 10.766], [8.048, 8.717, 13.2], [5.595, 8.1, 16.117], [10.437, 7.407, 7.698], [7.604, 2.307, 12.706], [5.292, 5.45, 6.166], [2.692, 6.386, 6.517], [2.763, 1.004, 9.704], [8.342, 5.941, 9.126], [5.347, 6.454, 11.84], [9.679, 5.328, 9.776], [0.071, 2.704, 6.858], [8.96, 0.892, 5.881], [1.736, 4.326, 9.783], [2.419, 9.32, 11.943], [9.042, 7.744, 12.336], [10.488, 7.822, 11.591], [9.948, 10.167, 6.349], [8.339, 5.241, 7.685], [8.464, 3.611, 5.667], [7.36, 1.62, 9.249], [0.955, 8.804, 12.429], [3.148, 7.9, 11.485], [3.486, 2.168, 10.623], [4.161, 2.634, 6.851], [5.199, 0.071, 8.0], [8.218, 5.172, 6.066], [0.951, 0.298, 6.347], [2.693, 2.35, 6.179], [10.4, 7.28, 6.067], [2.547, 5.174, 7.61], [3.906, 0.121, 8.978], [10.328, 8.528, 10.118], [8.208, 7.57, 8.966], [5.4, 6.366, 7.533], [3.919, 6.022, 5.483], [6.625, 0.3, 8.708], [1.715, 1.569, 8.508], [2.144, 10.413, 10.747], [4.995, 1.237, 6.874], [9.597, 8.398, 8.697], [3.162, 4.442, 8.938], [3.12, 7.67, 7.411], [1.366, 6.71, 5.665], [6.385, 5.199, 11.426], [5.279, 2.757, 18.047], [1.973, 9.728, 25.513], [1.974, 6.23, 25.517], [10.058, 3.075, 17.064], [4.36, 4.77, 21.366], [1.971, 2.728, 25.514], [7.313, 9.462, 19.444], [2.139, 4.319, 15.811], [4.608, 0.835, 21.389], [10.407, 6.122, 21.754], [0.344, 2.721, 21.818], [7.86, 2.749, 18.218], [6.011, 10.353, 17.642], [4.378, 4.48, 23.504], [5.672, 6.279, 21.925], [9.627, 4.486, 23.503], [3.124, 7.979, 25.089], [3.001, 7.595, 17.895], [5.757, 9.705, 21.945], [9.631, 7.978, 23.504], [8.679, 6.049, 17.089], [3.12, 0.978, 25.086], [6.899, 0.981, 23.7], [9.599, 1.124, 17.708], [0.538, 9.728, 23.984], [5.788, 6.23, 23.988], [4.758, 8.026, 21.346], [9.892, 8.053, 21.269], [9.624, 0.985, 23.501], [1.653, 4.48, 23.699], [9.664, 9.732, 25.452], [9.662, 2.732, 25.453], [3.357, 6.664, 20.922], [9.666, 6.23, 25.459], [7.387, 3.186, 15.663], [1.082, 8.06, 20.024], [9.049, 4.474, 18.169], [6.408, 1.853, 16.615], [6.903, 4.481, 23.698], [7.685, 5.126, 12.374], [2.798, 1.394, 20.673], [8.074, 4.741, 19.983], [4.374, 0.98, 23.503], [7.225, 6.23, 25.517], [4.415, 9.731, 25.461], [3.386, 9.535, 21.19], [2.165, 6.277, 19.355], [8.37, 0.98, 25.085], [8.38, 9.578, 21.35], [4.415, 6.227, 25.457], [8.374, 7.979, 25.088], [1.658, 7.979, 23.698], [3.12, 4.478, 25.088], [7.222, 2.732, 25.515], [6.905, 7.978, 23.699], [5.784, 2.731, 23.987], [7.224, 9.728, 25.514], [9.359, 0.872, 21.268], [0.421, 9.862, 21.775], [5.786, 9.729, 23.988], [8.217, 2.555, 21.328], [6.046, 0.963, 20.044], [0.535, 2.73, 23.984], [0.621, 6.144, 18.006], [8.372, 4.48, 25.087], [1.649, 0.979, 23.697], [6.624, 2.975, 19.866], [0.537, 6.231, 23.988], [5.285, 2.808, 21.79], [4.456, 9.049, 17.625], [4.38, 7.985, 23.506], [4.412, 2.729, 25.456], [1.602, 9.75, 16.591], [3.297, 5.246, 17.858], [9.775, 3.482, 14.126], [8.198, 0.686, 16.451], [1.792, 10.026, 20.127], [0.365, 1.049, 19.701], [7.986, 10.144, 12.424], [8.841, 7.815, 19.62], [10.467, 9.612, 17.8], [5.448, 8.461, 19.44], [1.529, 2.77, 19.968], [5.43, 4.532, 19.834], [4.363, 2.222, 15.679], [4.254, 0.704, 14.264], [0.772, 2.898, 15.517], [3.585, 3.382, 17.192], [0.914, 7.88, 16.059], [6.081, 0.406, 15.015], [2.301, 6.347, 16.326], [2.743, 10.109, 18.341], [8.538, 0.53, 19.333], [7.608, 3.907, 13.909], [4.983, 1.57, 12.624], [7.16, 9.456, 15.939], [8.606, 8.858, 14.729], [9.467, 4.286, 21.387], [0.171, 3.787, 11.67], [6.106, 5.14, 14.603], [2.078, 2.503, 18.051], [10.014, 1.342, 12.437], [2.551, 4.427, 20.422], [6.502, 8.226, 13.436], [0.651, 0.956, 16.138], [3.473, 9.958, 15.901], [9.714, 7.666, 17.65], [5.381, 6.904, 14.429]]}, "structure_after_r2SCAN": {"cell_angstrom": [10.5, 10.5, 31.0], "elements": "O Si O Si O O O Si Si Si Si O O O O O O O Si O O O O O O O O Si Si O O O Si Si Si Si O O O O O Si O Si Si O O Si O O O Si Si Si O O Si O O O O O O O O O O Si Si O O Si O O O O Hf O Hf O Hf O O O O O O O Hf O O O O Hf O Hf Hf Hf Hf Hf O O O O O O O O Hf Hf O O O O O O O O Hf Hf O O Hf O Hf O O Hf O Hf O Hf O O Hf O Hf O Hf Hf O Hf O O Sn O O O Sn O O O O O Sn O O Sn Sn Sn O O Sn O O Sn O Sn O Sn O O O O O O O O Sn Sn", "tags": "111000110111011110001100110111010010110011110001111000000001000001000001122112111111121221121221221122221211112111222112122222222112112122121122111111111111111111111111111111111111", "positions_angstrom": [[8.501, 8.506, 17.406], [0.323, 2.724, 12.717], [6.151, 2.358, 9.972], [8.991, 2.382, 6.586], [5.299, 9.043, 7.485], [9.316, 6.219, 5.5], [1.786, 2.46, 13.379], [8.613, 1.088, 11.948], [4.609, 7.704, 8.068], [0.54, 4.958, 10.546], [5.066, 2.362, 11.203], [3.807, 6.675, 14.62], [9.418, 9.768, 7.847], [3.243, 9.967, 13.231], [7.013, 5.41, 9.931], [0.922, 6.352, 11.304], [3.886, 5.511, 9.951], [3.86, 3.095, 8.373], [1.38, 1.75, 6.945], [6.755, 5.609, 5.492], [11.08, 3.836, 19.372], [4.873, 7.82, 9.638], [10.026, 8.776, 5.499], [5.055, 3.831, 6.233], [5.391, 3.878, 11.719], [8.493, 1.273, 10.334], [8.08, 2.36, 7.94], [4.268, 6.885, 10.789], [8.261, 8.609, 13.002], [6.074, 7.906, 15.963], [10.437, 7.407, 7.698], [7.782, 2.202, 12.755], [5.292, 5.45, 6.166], [2.692, 6.386, 6.517], [2.77, 1.003, 9.703], [8.342, 5.941, 9.126], [5.409, 6.351, 11.858], [9.706, 5.389, 9.758], [0.071, 2.704, 6.858], [8.96, 0.892, 5.881], [1.739, 4.251, 9.734], [2.503, 9.321, 11.956], [9.167, 7.59, 12.12], [10.642, 7.778, 11.477], [9.948, 10.167, 6.349], [8.339, 5.241, 7.685], [8.464, 3.611, 5.667], [7.385, 1.614, 9.22], [1.042, 8.75, 12.398], [3.281, 7.914, 11.538], [3.526, 2.154, 10.625], [4.161, 2.634, 6.851], [5.199, 0.071, 8.0], [8.218, 5.172, 6.066], [0.951, 0.298, 6.347], [2.693, 2.35, 6.179], [10.4, 7.28, 6.067], [2.547, 5.174, 7.61], [3.906, 0.121, 8.978], [10.439, 8.541, 10.051], [8.208, 7.57, 8.966], [5.4, 6.366, 7.533], [3.919, 6.022, 5.483], [6.625, 0.3, 8.708], [1.715, 1.569, 8.508], [2.192, 10.405, 10.766], [4.995, 1.237, 6.874], [9.597, 8.398, 8.697], [3.162, 4.442, 8.938], [3.12, 7.67, 7.411], [1.366, 6.71, 5.665], [6.444, 5.085, 11.414], [5.792, 2.497, 17.898], [2.609, 9.499, 25.295], [2.61, 6.001, 25.299], [10.601, 2.889, 16.861], [4.961, 4.548, 21.149], [2.607, 2.499, 25.296], [7.898, 9.258, 19.25], [2.628, 4.126, 15.621], [5.219, 0.606, 21.181], [11.029, 5.887, 21.508], [0.964, 2.508, 21.604], [8.438, 2.509, 18.063], [6.564, 10.141, 17.478], [5.014, 4.251, 23.286], [6.283, 6.05, 21.714], [10.263, 4.257, 23.285], [3.76, 7.75, 24.871], [3.558, 7.364, 17.743], [6.372, 9.467, 21.728], [10.267, 7.749, 23.286], [9.254, 5.845, 16.862], [3.756, 0.75, 24.868], [7.535, 0.752, 23.482], [10.128, 0.934, 17.481], [1.174, 9.499, 23.766], [6.424, 6.001, 23.77], [5.366, 7.791, 21.133], [10.506, 7.826, 21.045], [10.26, 0.756, 23.283], [2.289, 4.251, 23.481], [10.3, 9.503, 25.234], [10.298, 2.504, 25.236], [3.968, 6.437, 20.697], [10.302, 6.001, 25.241], [7.824, 3.134, 15.655], [1.691, 7.855, 19.829], [9.588, 4.271, 17.953], [6.905, 1.651, 16.436], [7.539, 4.252, 23.48], [7.778, 5.032, 12.311], [3.409, 1.177, 20.47], [8.654, 4.528, 19.799], [5.01, 0.751, 23.286], [7.861, 6.001, 25.299], [5.051, 9.502, 25.243], [4.001, 9.314, 20.971], [2.721, 6.043, 19.188], [9.006, 0.752, 24.867], [9.001, 9.348, 21.148], [5.051, 5.998, 25.239], [9.01, 7.75, 24.87], [2.294, 7.75, 23.48], [3.756, 4.249, 24.87], [7.858, 2.503, 25.297], [7.541, 7.75, 23.482], [6.42, 2.502, 23.769], [7.86, 9.5, 25.296], [9.962, 0.639, 21.053], [1.04, 9.643, 21.568], [6.422, 9.5, 23.77], [8.84, 2.334, 21.129], [6.672, 0.722, 19.858], [1.171, 2.501, 23.766], [1.189, 5.945, 17.781], [9.008, 4.252, 24.869], [2.285, 0.75, 23.479], [7.21, 2.756, 19.684], [1.173, 6.002, 23.77], [5.906, 2.586, 21.568], [4.987, 8.813, 17.484], [5.016, 7.756, 23.288], [5.048, 2.5, 25.238], [2.134, 9.591, 16.364], [3.831, 5.024, 17.668], [10.065, 3.415, 14.05], [8.719, 0.514, 16.224], [2.392, 9.828, 19.938], [0.96, 0.831, 19.506], [8.221, 10.06, 12.294], [9.473, 7.6, 19.386], [10.994, 9.459, 17.548], [6.042, 8.231, 19.241], [2.118, 2.547, 19.761], [6.021, 4.326, 19.617], [4.864, 2.048, 15.484], [4.688, 0.488, 14.12], [1.236, 2.759, 15.262], [4.121, 3.178, 17.006], [1.422, 7.713, 15.891], [6.538, 0.226, 14.838], [2.761, 6.137, 16.191], [3.268, 9.891, 18.132], [9.134, 0.304, 19.128], [7.917, 3.845, 13.872], [5.223, 1.298, 12.398], [7.627, 9.279, 15.797], [8.926, 8.632, 14.488], [10.079, 4.053, 21.163], [0.124, 3.803, 11.576], [6.446, 5.047, 14.639], [2.643, 2.27, 17.863], [10.19, 1.308, 12.3], [3.136, 4.197, 20.239], [6.707, 8.167, 13.237], [1.211, 0.81, 15.883], [4.027, 9.753, 15.743], [10.271, 7.478, 17.408], [5.72, 6.778, 14.252]]}, "run_times": ["melt and quench of 2 cells with the learned potential PET-MAD, 64 runs (180 atoms): 2,368 to 6,278 s each on 4 vCPUs (AMD EPYC, Intel Xeon).", "r²SCAN relaxation, 126 runs (180 atoms): 95 to 953 s each on 16 vCPUs (AMD EPYC, Intel Xeon).", "HSE06 single point, 4 runs (180 atoms): 495 to 912 s each on 16 vCPUs (AMD EPYC, Intel Xeon)."]}